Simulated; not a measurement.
{"reaction": "Zr(OMe)3(OEt) → Zr(OMe)2(OEt) + OMe", "what": "Loss of OMe from ethoxotrimethoxozirconium as a radical, in the gas", "ligands": {"OMe": "methoxo", "OEt": "ethoxo"}, "about": "Each species is calculated as one uncharged molecule in vacuum, in its lowest form found, whatever its form in a real solid, liquid or vapour. Molecules are chosen to fill series, and some have never been made.", "series": ["Loss of OMe from M(OMe)3(OEt) as a radical, in the gas", "Loss of X from Zr(OEt)X3 as a radical, in the gas", "Loss of OMe from Zr(OMe)3Z as a radical, in the gas"], "method": {"program": "The DFT code, in Gaussian basis sets, with all electrons and scalar relativity (X2C).", "structures": "Shapes, conformers and spins were searched with the learned potential OrbMol-v2. The lowest few of each spin were then relaxed in PBE0-D3(BJ), which also gave the harmonic vibrations. That used x2c-TZVPPall on C and H, and the energies' basis on other atoms.", "energies": "Single points on those structures, each with a search for lower electronic states, in x2c-TZVPPall (quadruple zeta from K on) with added diffuse functions, and with no counterpoise correction. Open shells are unrestricted, and so is a singlet where that lowers it. Each species has the spin that is lowest in ωB97M-V, which is the main method. ωB97M(2) is a double hybrid. Its second-order term can fail badly for a partly filled d shell, above all in the first row.", "CCSD(T)": "On restricted Hartree–Fock orbitals, in x2c-TZVPPall, plus MP2's change on going to x2c-QZVPPall with added diffuse functions. Hf to Hg instead have cc-pwCVTZ-PP and cc-pwCVQZ-PP, with core potentials. The valence is correlated, with any shells just under it, and the rest is frozen. It isn't extrapolated to a complete basis.", "thermal_terms": "An ideal gas at 1 bar, of rigid rotors with PBE0-D3(BJ)'s unscaled harmonic vibrations. The entropy of modes under about 100 cm⁻¹ is damped by Grimme's formula. Only one conformer counts, so entropies and free energies of floppy molecules are rough. All the methods share these terms, and the spin–orbit shift.", "charges_and_bond_orders": "Intrinsic charges and spin populations come from the DFT code's own form of intrinsic atomic orbitals, and bond orders are Wiberg–Mayer indices in similar orbitals.", "spin_orbit_coupling": "Its shift is that of self-consistent two-component PBE0, in a triple-zeta basis with spin–orbit core potentials on heavy atoms. A light degenerate radical has its first-order lowering instead, and a free F, Cl or Br atom has its hydride's shift plus that lowering (an atom's from the DFT code's built-in PBE atom)."}, "check_against_measurements": "This reaction counts as unchecked, as the check had too few cases like it. On 30 measured transition metals' bond enthalpies (nearly all to F, Cl or methyl, and none of them to Zr or Hf), ωB97M-V is off by a mean of 18 kJ/mol (4.8%), and passes the marks that were set beforehand.", "check_of_the_search": "Of 139 random reactions that were searched again, with 2.5 times the effort and other random starts, 0 of 263 species and 2 of 32 saddles came out over 4 kJ/mol lower. The largest fall in a barrier was 41 kJ/mol (13%). The reaction enthalpies moved by a mean of 0.1 kJ/mol (0.04%). That leaves out 1 whose repeat hadn't ended.", "products_less_reactants": {"enthalpy_at_298_K_kJ_per_mol": {"ωB97M-V": 464.7, "PBE0-D3(BJ)": 447.1, "r²SCAN-D4": 442.7, "ωB97M(2)": 467.4, "CCSD(T)": 472.2}, "agreement": "The 5 values agree on its sign. They span 30 kJ/mol, or 6% of ωB97M-V's.", "its_parts_kJ_per_mol": {"ωB97M-V electronic energy": 478.3, "spin–orbit shift": -0.8, "PBE0-D3(BJ) zero-point energy": -13.2, "heating to 298 K": 0.5}, "PBE0-D3(BJ)_entropy_at_298_K_J_per_mol_K": 182, "ωB97M-V_Gibbs_energy_at_1_bar_kJ_per_mol": {"298 K": 410, "500 K": 370, "700 K": 329}, "D3(BJ)_dispersion's_part_of_PBE0's_value_kJ_per_mol": 7.8}, "the_broken_bond_in_PBE0-D3(BJ)": {"ligand": "OMe", "distances_Å": {"Zr–O": 1.926}, "bond_order": 0.95, "relaxed_force_constant_N_per_m": 377, "ligand's_intrinsic_charge_e": -0.4, "ligand's_Bader_charge_e": -0.66, "electronic_energy_to_part_the_unrelaxed_fragments_kJ_per_mol": 494, "their_relaxation_afterwards_kJ_per_mol": {"the rest": -29, "the ligand": -5}}, "ceilings_on_the_rate": {"method": "A rough ceiling, as no path was searched: the equilibrium constant, times the rate at which the two products would rejoin if every collision of hard spheres 5 Å across did so, and at most kT/h. A barrier to rejoining, a change of spin or the need to line up makes the real rate lower, perhaps by powers of ten. It's the forward rate alone, in the high-pressure limit, so a small molecule at a reactor's pressure can be far slower, and a surface far faster. The rates aren't checked against measurements, and an error of 10 kJ/mol changes one 8-fold at 300 °C. The methods share their entropies, whose error can be tenfold too, and isn't in the spread.", "200 °C": {"log10_of_the_rate_per_s": {"ωB97M-V": -31.6, "PBE0-D3(BJ)": -29.6, "r²SCAN-D4": -29.1, "ωB97M(2)": -31.8, "CCSD(T)": -32.4}, "spread_across_methods_in_powers_of_ten": 3.3, "in_ωB97M-V": {"set_by": "the products' parting", "ΔH_kJ_per_mol": 463, "log10_of_the_prefactor_of_exp(−ΔH/RT)_per_s": 19.6}}, "300 °C": {"log10_of_the_rate_per_s": {"ωB97M-V": -22.5, "PBE0-D3(BJ)": -20.9, "r²SCAN-D4": -20.5, "ωB97M(2)": -22.7, "CCSD(T)": -23.2}, "spread_across_methods_in_powers_of_ten": 2.7, "in_ωB97M-V": {"set_by": "the products' parting", "ΔH_kJ_per_mol": 462, "log10_of_the_prefactor_of_exp(−ΔH/RT)_per_s": 19.6}}, "400 °C": {"log10_of_the_rate_per_s": {"ωB97M-V": -16.1, "PBE0-D3(BJ)": -14.8, "r²SCAN-D4": -14.4, "ωB97M(2)": -16.3, "CCSD(T)": -16.7}, "spread_across_methods_in_powers_of_ten": 2.3, "in_ωB97M-V": {"set_by": "the products' parting", "ΔH_kJ_per_mol": 461, "log10_of_the_prefactor_of_exp(−ΔH/RT)_per_s": 19.7}}}, "species": [{"species": "Zr(OMe)3(OEt)", "name": "ethoxotrimethoxozirconium", "formula": "C5H14O4Zr", "spin": "singlet", "starts_relaxed": {"by the learned potential": 40, "by DFT, until clearly higher": 3}, "in_PBE0-D3(BJ)": {"bonds_to_the_centre": [{"ligand": "OMe", "count": 3, "distances_Å": {"Zr–O": 1.926}, "bond_order": 0.95, "relaxed_force_constant_N_per_m": 377, "ligand's_intrinsic_charge_e": -0.4}, {"ligand": "OEt", "count": 1, "distances_Å": {"Zr–O": 1.925}, "bond_order": 0.95, "relaxed_force_constant_N_per_m": 373, "ligand's_intrinsic_charge_e": -0.4}], "angles_degrees": {"O–Zr–O": [109, 110]}, "centre's_charge_e": {"intrinsic": 1.61, "Bader": 2.65}, "dipole_moment_D": 0.15, "highest_filled_level_eV": -7.48, "orbital_gap_eV": 7.21, "zero_point_energy_kJ_per_mol": 508.4, "entropy_at_298_K_J_per_mol_K": 568, "strongest_harmonic_infrared_bands_[cm⁻¹,km/mol]": [[521, 283], [1204, 706], [1214, 1422], [3001, 472], [3066, 242]], "atoms_Å": "Zr 0.000 0.000 0.000; C -1.554 -0.759 2.823; O -0.902 -0.450 1.641; H -0.881 -1.277 3.515; H -1.917 0.149 3.317; H -2.415 -1.410 2.634; C -1.432 -1.608 -2.515; O -0.829 -0.934 -1.465; H -1.598 -0.936 -3.364; H -0.805 -2.439 -2.856; H -2.401 -2.017 -2.211; C 3.195 -0.840 0.207; O 1.854 -0.507 0.120; H 3.820 0.059 0.233; H 3.504 -1.443 -0.655; H 3.395 -1.419 1.115; C -0.966 3.494 -1.883; C -0.240 3.255 -0.577; O -0.122 1.899 -0.296; H -1.973 3.073 -1.846; H -1.048 4.564 -2.087; H -0.431 3.025 -2.711; H 0.760 3.703 -0.619; H -0.777 3.748 0.243"}}, {"species": "Zr(OMe)2(OEt)", "name": "ethoxodimethoxozirconium", "formula": "C4H11O3Zr", "spin": "doublet", "⟨S²⟩_in_ωB97M-V": 0.751, "starts_relaxed": {"by the learned potential": 32, "by DFT, until clearly higher": 3}, "in_PBE0-D3(BJ)": {"bonds_to_the_centre": [{"ligand": "OMe", "count": 2, "distances_Å": {"Zr–O": 1.922}, "bond_order": 0.99, "relaxed_force_constant_N_per_m": 375, "ligand's_intrinsic_charge_e": -0.39}, {"ligand": "OEt", "count": 1, "distances_Å": {"Zr–O": 1.922}, "bond_order": 0.99, "relaxed_force_constant_N_per_m": 373, "ligand's_intrinsic_charge_e": -0.39}], "angles_degrees": {"O–Zr–O": [120]}, "centre's_charge_e": {"intrinsic": 1.17, "Bader": 2.04}, "centre's_intrinsic_spin_population": 1.05, "dipole_moment_D": 0.17, "highest_filled_level_eV": -4.36, "orbital_gap_eV": 3.19, "zero_point_energy_kJ_per_mol": 399.7, "entropy_at_298_K_J_per_mol_K": 516, "strongest_harmonic_infrared_bands_[cm⁻¹,km/mol]": [[525, 111], [1198, 718], [1207, 718], [3008, 320], [3075, 138]], "atoms_Å": "Zr 0.000 0.000 0.000; C -1.381 -1.846 2.375; O -0.798 -1.085 1.372; H -1.495 -1.259 3.293; H -0.769 -2.724 2.603; H -2.373 -2.192 2.067; C 1.950 -1.407 -2.273; O 1.144 -0.803 -1.318; H 1.797 -2.491 -2.286; H 3.007 -1.214 -2.062; H 1.727 -1.017 -3.272; C -0.116 3.749 -1.565; C -0.596 3.251 -0.220; O -0.372 1.885 -0.067; H -0.640 3.234 -2.373; H -0.298 4.821 -1.666; H 0.954 3.569 -1.682; H -1.668 3.453 -0.104; H -0.080 3.787 0.585"}}, {"species": "OMe", "name": "methoxyl radical", "formula": "CH3O", "smiles": "C[O]", "spin": "doublet", "⟨S²⟩_in_ωB97M-V": 0.754}], "run_times": ["search over shapes, conformers and spins, with the learned potential OrbMol-v2, 3 runs (5 to 24 atoms): 16 to 134 s each on 4 vCPUs (AMD EPYC).", "PBE0-D3(BJ) relaxations and vibrations, in the DFT code, 2 runs (19 to 24 atoms): 298 to 383 s each on 8 vCPUs (AMD EPYC).", "single points in four functionals, with PBE0's charges and bond orders, in the DFT code, 2 runs (19 to 24 atoms): 126 to 161 s each on 8 vCPUs (AMD EPYC).", "PBE0-D3(BJ) relaxations and vibrations, in the DFT code (5 atoms): 26 s on 4 vCPUs (AMD EPYC).", "single points in four functionals, with PBE0's charges and bond orders, in the DFT code (5 atoms): 17 s on 4 vCPUs (AMD EPYC).", "PBE0 single points without and with spin–orbit coupling, in the DFT code, 2 runs (19 to 24 atoms): 11 to 72 s each on 8 vCPUs (AMD EPYC).", "CCSD(T) in a triple-zeta basis, and MP2 in a quadruple-zeta one, in the DFT code, 2 runs (19 to 24 atoms): 32 to 41 s each on one H200.", "PBE0 single points without and with spin–orbit coupling, in the DFT code (5 atoms): 7 s on 4 vCPUs (AMD EPYC).", "CCSD(T) in a triple-zeta basis, and MP2 in a quadruple-zeta one, in the DFT code (5 atoms): 16 s on 4 vCPUs (AMD EPYC).", "PBE0-D3(BJ) single points of the two unrelaxed fragments, in the DFT code (19 atoms): 13 s on 8 vCPUs (AMD EPYC)."]}